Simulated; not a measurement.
{"formula": "Y2V3Ge4", "space_group": "P2_1/c", "property": "magnetic ground state among collinear orders", "method": {"name": "r²SCAN", "program": "dft", "known_error": "On metals of V to Ni other than oxides and halides in our tests, it told rightly whether a magnet has a net moment or is an antiferromagnet in 82 of 96, made strong magnets' net moments 14% too large on average, and gave moments to 13 of 22 that have no magnetic order. Its competing phases and elements may have used any of our builds. Put on one zero, their energies agreed within 0.13 meV per atom in nine of ten, but about one magnetic run in fifty ended in another state."}, "notes": ["The moments are spins alone, and a site's is that within a sphere whose radius is about 0.4 of its atom's shortest bond.", "A label such as V1 counts that element's sites, in the structure's order.", "Plain r²SCAN's moments in the antiferromagnetic metals that we tested were about right where the measured ones are large, but 1 to 2 μB too high where those are about 2 μB or less. Plain r²SCAN also gives moments, small or large, to many metals that have no magnetic order.", "r²SCAN's large moments on V made several metals' volumes over 5% too large in our tests."], "caution": "Some of these results are doubtful; see the notes after them.", "values": {"magnetic_order": "antiferromagnetic", "kind_of_order_is_decided_in_this_method": true, "net_moment_μB_per_formula_unit": 0.0, "site_moments_μB": {"V1": [1.76, -1.76], "V2": [1.37, -1.37]}, "list_of_orders": [{"order": "the ground state's order (spins opposed in all of the V1–V2 pairs at 2.98 Å and all of the V2–V2 pairs at 4.65 Å)", "energy_meV_per_magnetic_atom": -98}, {"order": "spins opposed in all of the V1–V2 pairs at 2.98 Å and none of the V2–V2 pairs at 4.65 Å", "energy_meV_per_magnetic_atom": -76}, {"order": "spins opposed in half of the V1–V2 pairs at 2.98 Å and all of the V2–V2 pairs at 4.65 Å (1.2 μB on V)", "energy_meV_per_magnetic_atom": -45}, {"order": "parallel spins (0.2 μB on V)", "energy_meV_per_magnetic_atom": 0}]}, "structure": {"cell": {"a": 7.004, "b": 7.026, "c": 6.864, "beta": 109.58}, "sites": [["Y", "4e", 0.3113, 0.1724, 0.4421], ["V", "2a", 0, 0, 0], ["V", "4e", 0.2434, 0.6655, 0.25], ["Ge", "4e", 0.0042, 0.6348, 0.8676], ["Ge", "4e", 0.4103, 0.547, 0.638]], "relaxed_in": "r²SCAN", "starting_structure": "a calculated one from the Alexandria database"}, "ground_state": {"method": "r²SCAN", "program": "dft", "energy_above_hull_meV_per_atom": 0}, "notes_on_the_results": {"notes": ["By their coarse meshes of k-points, the list's energies can be several meV off.", "Spins are opposed in all of the V1–V2 pairs at 3.03 Å and in all at 3.07 Å. The spins form alternating (100) layers, 1.6 to 3.4 Å apart.", "This is the lowest state found from 19 collinear starts. The list's distances and energies, per V, are from rougher runs with fewer k-points, on the structure relaxed from parallel spins. With the two compared states relaxed and with the full k-points, this state lies 117 meV per V below parallel spins. The list leaves out further states, from −43 up."]}}